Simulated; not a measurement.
{"formula": "NbRh", "space_group": "Pmma", "property": "plasma frequency and Fermi velocity", "method": {"name": "r²SCAN", "program": "The DFT code and BoltzTraP2 26.3.1", "known_error": "In our tests on 28 metals, its plasma frequencies missed the measured ones by 13% in the median and were mostly too high, most of all in the magnets Fe and FeSn, at 1.7 and 2.6 times the measured."}, "notes": ["BoltzTraP2 interpolated the bands from 524 irreducible k-points. The sums over the Fermi surface are at 300 K, without spin–orbit coupling. The plasma frequency is Drude's, unscreened. All electrons are taken to have one mean free path λ, which isn't calculated. Correlations that make electrons heavier are left out.", "The remaining notes are on the crystal's structure and ground state.", "A real form can lie above another if it is made at high pressure or temperature. DFT can also misrank two forms, as r²SCAN puts rutile above anatase, and hcp Co above bcc."], "caution": "The crystal's structure or ground state is in some doubt; see the notes after the results.", "structure": {"cell": {"a": 4.563, "b": 2.816, "c": 4.894}, "sites": [["Nb", "2e", 0.25, 0, 0.1992], ["Rh", "2f", 0.25, 0.5, 0.6884]], "relaxed_in": "r²SCAN", "starting_structure": "a measured one from the Crystallography Open Database"}, "values": {"plasma_frequency_eV": 6.11, "rms_fermi_velocity_1e5_m_per_s": 4.9, "resistivity_times_mean_free_path_1e-16_ohm_m2": 7.18, "lowest_plasma_frequency_eV": 5.41, "highest_plasma_frequency_eV": 6.55, "resistivity_times_mean_free_path_along_best_axis_1e-16_ohm_m2": 6.42, "resistivity_times_mean_free_path_along_worst_axis_1e-16_ohm_m2": 8.42}, "ground_state": {"method": "r²SCAN", "program": "dft", "energy_above_hull_meV_per_atom": 25, "magnetic_order": "none", "kind_of_order_is_decided_in_this_method": false}, "notes_on_the_results": {"notes": ["The plasma frequency is 6.55 eV along b, 6.31 along c and 5.41 along a, with a root mean square of 6.11.", "The resistivity times λ is 6.42 × 10⁻¹⁶ Ω m² along b, 6.97 along c and 8.42 along a, with a harmonic mean of 7.18.", "The remaining notes are on the crystal's structure and ground state.", "Another structure of this formula, a measured one (COD 2310202) in space group P4/mmm, lies 25 meV per atom below the crystal."]}, "run_times": {"this_property": ["r²SCAN single point with band energies, 3 runs (4 atoms, 672 k-points): from 14 s (bands at 320 k-points) to 24 s (bands at 524 k-points) on 4 vCPUs, summing to 58 s.", "BoltzTraP2, band interpolation and Boltzmann transport, 2 runs (4 atoms, 7 bands): 9 s (204 irreducible k-points) and 10 s (524 irreducible k-points) on 4 vCPUs (AMD EPYC).", "Together these used 5.1 vCPU-minutes."]}}